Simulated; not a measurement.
{"formula": "Lu", "space_group": "P6_3/mmc", "property": "relaxed structure and ground state", "method": {"name": "optB86b-vdW", "program": "VASP 6.6.1", "in_general": "The crystal is relaxed with density functional theory in VASP, a plane-wave PAW code, using optB86b-vdW, a nonlocal van der Waals functional, with spin. DFT starts from a learned potential's guess (PET-MAD or PET-OMat) where that lies near the starting structure, and from the starting structure too where the guess goes far. A few collinear magnetic orders are tried wherever a moment survives, and the relaxation keeps the starting symmetry unless such an order lowers it. All this is at 0 K, for perfectly ordered crystals, without zero-point energy, spin–orbit coupling or a Hubbard U. VASP gives the energies, forces and stresses, and our own optimiser moves the atoms and the cell, with the stress corrected for the finite cutoff."}, "values": {"volume_Å3_per_atom": 27.89, "density_g_per_cm3": 10.42, "formation_energy_eV_per_atom": 0.0, "band_gap_eV": 0.0, "magnetic_order": "none"}, "structure": {"cell": {"a": 3.461, "c": 5.377}, "sites": [["Lu", "2c", "1/3", "2/3", 0.25]], "relaxed_in": "optB86b-vdW", "starting_structure": "a measured one from the Crystallography Open Database", "before_relaxation": {"space_group": "P6_3/mmc", "cell": {"a": 3.51, "c": 5.567}, "sites": [["Lu", "2c", "1/3", "2/3", 0.25]]}}, "measured": ["Measured at an unlisted temperature: a = 3.510 Å and c = 5.567 Å (Harris and Raynor, Journal of the Less-Common Metals 17, 336, 1969; COD 1538083). The relaxed volume is 6.1% smaller."], "notes_on_the_results": {"notes": ["Relaxed Lu: space group P6_3/mmc, 2 atoms in the primitive cell, 27.89 Å³ per atom, 10.42 g/cm³", "Neighbours: Lu has 12 Lu (6 at 3.35 and 6 at 3.46 Å) [anticuboctahedron].", "Formation energy: 0.000 eV per atom, from hcp Lu (space group P6_3/mmc).", "Magnetism: no moments. No lower state came from starting with parallel or opposed spins.", "Band gap (optB86b-vdW): none, so it is a metal. The density of states at the Fermi level, averaged over about 0.1 eV, is 1.60 per eV per atom."]}, "run_times": {"this_calculation": ["VASP, optB86b-vdW single point, 7 runs (light settings): from 18 s (2 atoms, 847 k-points) to 2.8 min (4 atoms, 504 k-points, spin-polarised) on 16 vCPUs, summing to 7.0 min.", "The learned potential PET-OMat, finite-difference Hessian to precondition DFT's relaxation, 2 runs (2 atoms): 8 to 13 s each on 4 vCPUs (Intel Xeon).", "VASP, optB86b-vdW relaxation, 2 runs (2 atoms): 81 s (1,008 k-points, 4 steps) and 2.0 min (2,250 k-points, 3 steps) on 16 vCPUs (Intel Xeon).", "VASP, optB86b-vdW single point with band energies (2 atoms, 968 k-points, bands at 174 k-points): 51 s on 16 vCPUs (AMD EPYC).", "Together these used 3.0 vCPU-hours."]}}